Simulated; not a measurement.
{"formula": "SrMn2As2", "space_group": "P-3m1", "property": "sound speeds, the Debye temperature, and rough estimates of the thermal conductivity", "method": {"name": "Christoffel's equation for sound, starting from the crystal as relaxed in r²SCAN+rVV10", "program": "dft", "run_in": "r²SCAN+rVV10", "by_quantity": ["Debye temperature, longitudinal speed of sound, transverse speed of sound: r²SCAN+rVV10, from the elastic constants"], "in_general": "The elastic constants, from strained cells in the ground state's own method, give the speeds and the Debye temperature. Cahill's model gives the conductivity of a glass, and Slack's formula a rough one for the crystal, with no scattering calculated and the anharmonicity guessed from Poisson's ratio. In our test on 51 measured crystals, with r²SCAN's elastic constants, Slack's was typically off by a factor of 2.6, either way. The ground state's own program gives the stresses. Our own scripts fit the elastic constants to them, and apply the published formulas."}, "values": {"longitudinal_sound_speed_of_a_polycrystal_in_km/s": 4.69, "shear_sound_speed_of_a_polycrystal_in_km/s": 2.8, "Debye_mean_of_the_sound_speeds_in_km/s": 3.09, "highest_sound_speed_in_any_direction_in_km/s": 4.99, "lowest_sound_speed_in_any_direction_in_km/s": 2.45, "acoustic_impedance_of_a_polycrystal_in_MRayl": 23.6, "Debye_temperature_from_the_elastic_constants_in_K": 324, "least_lattice_thermal_conductivity_at_300_K_by_Cahill's_model_in_W/(m_K)": 0.66, "lattice_thermal_conductivity_at_300_K_by_Slack's_formula_in_W/(m_K)": 13.2}, "structure": {"cell": {"a": 4.271, "c": 7.24}, "sites": [["Sr", "1a", 0, 0, 0], ["Mn", "2d", "1/3", "2/3", 0.3832], ["As", "2d", "1/3", "2/3", 0.7296]], "relaxed_in": "r²SCAN+rVV10", "starting_structure": "a calculated one from the Materials Project"}, "notes_on_the_results": {"notes": ["Sound, from the elastic constants by the DFT code's r²SCAN+rVV10: in a polycrystal 4.69 km/s lengthwise and 2.80 in shear, from a bulk modulus of 57.9 GPa, a shear modulus of 39.6 GPa and a density of 5.04 g/cm³. Its acoustic impedance is 23.6 MRayl.", "The three waves' speeds in km/s are 4.67, 3.17 and 2.45 along a; 4.71, 2.93 and 2.93 along c. Over all directions they range from 2.45 to 4.99.", "Debye temperature: 324 K, from a mean speed of 3.09 km/s, which is over the single crystal's directions and weights the slowest waves most.", "Cahill's model gives 0.66 W/(m K) at 300 K for the conductivity that its lattice would have as a glass, which is roughly the least that it could have.", "Slack's formula gives 13 W/(m K) at 300 K, for 5 atoms in the primitive cell and a Grüneisen parameter of 1.37, which is only guessed from Poisson's ratio, 0.22. No scattering of phonons was calculated."]}, "run_times": {"this_calculation": ["r²SCAN+rVV10 relaxation in a fixed cell for the elastic constants, 5 runs (5 atoms, 2,560 k-points, spin-polarised): from 50 s (2 steps) to 5.2 min (4 steps) on 16 vCPUs (AMD EPYC), summing to 17 min."]}}